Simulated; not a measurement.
{"formula": "Cs2CuCl7", "space_group": "I4/mmm", "property": "relaxed structure and formation energy", "method": {"name": "r²SCAN+rVV10", "program": "dft"}, "notes": ["A learned potential took the relaxation's first steps, and DFT finished it. No distortion of lower symmetry was looked for, except any that an order of spins or orbitals brings, so the crystal may be unstable against one.", "The hull is built from a list of measured and predicted phases of these elements, in the same method. Most of those were relaxed by a learned potential and then loosely by DFT, which in a few left the potential's cell as it was.", "In our tests the cohesive energies of 22 transition metals missed by 0.4 eV per atom on average, and a compound carries its elements' errors in proportion.", "A label such as Cl1 counts that element's sites, in the structure's order.", "The formation energy is relative to bcc Cs, fcc Cu and Cl₂ molecules.", "Our list of phases has no other structure of this formula, so none was compared.", "DFT overbinds the Cl₃⁻ ion. In our test of the free ion, Cl⁻ and Cl₂ bind by 1.07 eV in CCSD(T), but by 1.50 in r²SCAN and 1.29 in HSE06. So a crystal that holds it can seem more stable than it is, by about that difference for each ion. In our tests on three salts of Br₃⁻ and I₃⁻, which are measured from the solid halogens, r²SCAN and HSE06 differed by under 0.1 eV, against 0.6 to 0.7 for those of F₃⁻.", "r²SCAN+rVV10 puts Cu's and Ag's filled d levels too high, so such a compound's gap is typically 1 to 2 eV too narrow, and can close."], "structure": {"cell": {"a": 7.421, "c": 10.328}, "sites": [["Cs", "4d", 0, 0.5, 0.25], ["Cu", "2a", 0, 0, 0], ["Cl", "2b", 0, 0, 0.5], ["Cl", "4e", 0, 0, 0.2786], ["Cl", "8h", 0.2076, 0.2076, 0]], "relaxed_in": "r²SCAN+rVV10", "before_relaxation": {"source": "a guess, made by putting other elements into another crystal's structure, and relaxing or resizing it with learned potentials", "space_group": "I4/mmm", "cell": {"a": 7.519, "c": 10.556}, "sites": [["Cs", "4d", 0, 0.5, 0.25], ["Cu", "2a", 0, 0, 0], ["Cl", "2b", 0, 0, 0.5], ["Cl", "4e", 0, 0, 0.2831], ["Cl", "8h", 0.2041, 0.2041, 0]]}}, "values": {"formation_energy_eV_per_atom": -1.306, "energy_above_hull_meV_per_atom": 0, "cohesive_energy_eV_per_atom": 2.79, "band_gap_eV": 0.94, "gap_is_direct": false, "least_direct_gap_eV": 0.95, "density_g_per_cm3": 3.37, "volume_Å3_per_atom": 28.44, "magnetic_order": "none", "dimensions_of_bonding": 3, "is_polar": false, "nearest_neighbours_Å": {"Cu–Cl": 2.18, "Cl–Cl": 2.29, "Cs–Cl": 3.71}, "neighbours": {"Cs": "12 Cl (8 at 3.71 and 4 at 3.72 Å) [distorted CsCl₁₂ cuboctahedron]", "Cu": "6 Cl (4 at 2.18 and 2 at 2.88 Å)", "Cl1": "2 Cl at 2.29 Å (180° apart)", "Cl2": "1 Cl at 2.29 Å, 1 Cu at 2.88 Å (Cl–Cl–Cu 180°) and 4 Cs at 3.72 Å", "Cl3": "1 Cu at 2.18 Å and 4 Cs at 3.71 Å"}, "lowest_mixture_of_other_formulas": [{"formula": "CsCuCl3", "space_group": "P6_122", "share_of_atoms": 0.5, "formation_energy_eV_per_atom": -1.479, "structure_is_from": "the Materials Project"}, {"formula": "CsCl3", "space_group": "Pnma", "share_of_atoms": 0.4, "formation_energy_eV_per_atom": -1.332, "structure_is_by_analogy": true}, {"formula": "Cl2", "space_group": "Cmce", "share_of_atoms": 0.1, "formation_energy_eV_per_atom": -0.207, "structure_is_from": "the Materials Project"}], "energy_above_that_mixture_meV_per_atom": -14}, "notes_on_the_results": {"notes": ["The relaxed crystal is itself among the listed phases, one built by analogy with a form of Cs₂CuBr₇.", "No moments survive from a start with parallel spins.", "The band gap is indirect, from a point near k = (0.2, 0.2, 0.8) to the zone-boundary point k = (0.5, 0.5, 0). The least direct gap lies at the zone-boundary point k = (0.5, 0.5, 0.5). Here k is in the reciprocal axes of the conventional cell."], "on_the_method": {"known_error": "On compounds with a large volume per atom in our tests, it missed measured formation enthalpies by 0.06 eV per atom and volumes by 1.7% on average. Its competing phases and elements may have used any of our builds. Put on one zero, their energies agreed within 0.13 meV per atom in nine of ten, but about one magnetic run in fifty ended in another state."}}, "run_times": {"relaxation_and_ground_state": ["The learned potential PET-MAD, first guess at the structure, which DFT may not use (10 atoms): 11 s on 4 vCPUs (Intel Xeon).", "r²SCAN+rVV10 single point, 2 runs (10 atoms): 8 s (3×3×3 k-mesh, spin-polarised) and 9 s (5×5×5 k-mesh) on 4 vCPUs (Intel Xeon).", "r²SCAN+rVV10 relaxation (10 atoms, 3×3×3 k-mesh, 6 steps): 12 s on 4 vCPUs (Intel Xeon).", "r²SCAN+rVV10 single point with band energies, 2 runs (10 atoms, 3×3×3 k-mesh): 11 s (bands at 39 k-points) and 12 s (bands at 31 k-points) on 4 vCPUs.", "Together these used 4.2 vCPU-minutes."]}}